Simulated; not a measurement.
{"case": "Pd in place of Ti at the interface of C49-TiSi₂(131) on Si(111)", "method": "The results below are calculated by density functional theory, and not measured. Each follows the name of its functional. The learned potential PET-MAD relaxed 248 starting structures. From its lowest and undistorted sites, r²SCAN in our DFT code (PAW, 500 eV, Gaussian smearing of 0.1 eV) relaxed 19 to 0.02 eV/Å on a shifted 3×2 k-mesh, and gave the listed sites' values on 6×4. The slab has a dipole correction. Its two ends are held, at the distance that PET-MAD's relaxation or else the clean cell gave, unless r²SCAN's stress across it was over 0.3 GPa and so reset that. HSE06, also in our DFT code, ran on the whole cell at r²SCAN's structures. Its value is its difference from r²SCAN on 4×3, added to r²SCAN's. Taking that on 3×2 instead moves the energies and shifts that are given by up to 0.02 eV. For 4 of HSE06's sites our DFT code warned that a state with a gap or unpaired electrons might lie lower, which wasn't pursued. Band edges are the bulk crystal's in the same functional, placed in the cell by the potential at its atoms. For the lower density, only each region's lowest site, and any undistorted rival of a distorted one, were relaxed again by r²SCAN in a wider cell, with spin where they had it and values on 3×3. The meshes leave a change of under about 0.03 eV between the densities unresolved. A site has spin only where a moment is given. Nothing has spin–orbit coupling.", "check_against_measurements": "This method failed its check against measurements: r²SCAN missed 14 segregation and partition energies at silicides and germanides by 0.46 eV (root mean square), against 0.28 eV for guessing zero, though nearly all of those rest on one study each and about half weren't at equilibrium. Its shifts at the lowest site missed 22 measured changes in the effective barrier, mostly at unknown densities of dopant, by 0.26 eV, against 0.29 eV for guessing no change, and had the right sign for only 11 of the 15 that were 0.1 eV or more. No measurement tested the segregation energy from the semiconductor's interior, which site is lowest, the barriers themselves, or any value in HSE06 or at the lower density.", "numerical_checks": "In 24 cases at contacts, r²SCAN single points in VASP came within 0.08 eV of our DFT code's for one segregation energy each and any shift, and a finer k-mesh moved those by up to 0.04 eV. A longer search found no lower site for that energy but for a form of Se in Si that only a dense sheet can take. A slab thinner by a fifth moved four dopants' energies at one contact by up to 0.07 eV from the semiconductor's interior and 0.13 eV from the metal's.", "limits": "This is one ordered interface at 0 K, with one dopant atom in each cell. It has no steps, dislocations, vacancies, clusters or second phases, which can dominate a real sample, and nothing tests whether so much of the dopant would dissolve.", "interface": "Calculated figures here are r²SCAN's, unless another method is named. C49-TiSi₂ (space group Cmcm, with a = 3.53, b = 13.52 and c = 3.57 Å before straining) is laid with its (131) face on Si(111), and its [1 −1 2] direction along the semiconductor's [1 0 −1]. The semiconductor has r²SCAN's own lattice, and the contact is strained to fit it, by −1.8% along that direction and +1.1% across it, with a shear strain of 1.5%. This orientation was picked because it fits a small cell, and needn't be the one in which a real film grows. The Si ends in a plane of 6 Si. The next plane has 8 Si and 4 Ti, and the one over it 8 Si and 4 Ti. The bonds from the semiconductor to the contact, up to 1.2 times the sum of the covalent radii, are 4 Si–Ti of 2.55 to 3.00 Å and 4 Si–Si of 2.40 to 2.53 Å. The slab has 29 Å of the semiconductor under 16 Å of the contact. The contact's far face is held on the strained crystal's sites, and is bare. Hydrogen closes every bond of the semiconductor's far face. The learned potential PET-MAD searched over where each crystal ends and how the two lie, with single atoms of Ti and Si added or removed, and r²SCAN relaxed 10 of its lowest structures. The lowest of those was taken. Short anneals with that potential then found no lower arrangement of the same atoms. The search may have missed a lower structure, and kept only abrupt ones, so any mixing or further reaction of the two crystals is left out. The structure wasn't compared with a measured one.", "definitions": "The segregation energy is that of the cell with Pd on the lowest site found at the interface, less that with it on the lowest found in one side's interior, both in place of Ti. It is negative where the dopant prefers the interface, which reaches from about 3.2 Å under the boundary to 4.5 Å over it. The boundary is the height at which Si, below, meets C49-TiSi₂. The energies in sites count from that lowest site at the interface. Every cell is neutral and has one dopant, so in an interior too the dopants form a sheet. Its carriers can pass to the other side, 1 to 2 nm away, so that reference isn't a bulk crystal's at a set Fermi level. The shift is the doped cell's barrier for electrons less the clean cell's, from the electrostatic potential at the deep atoms of each side, so that it includes any band bending in the first 1 to 2 nm. The barrier for holes changes by as much the other way. A barrier lies between the Fermi level and a band edge of bulk Si, and is negative where the Fermi level is in that band. Pd was also tried in place of Si or as an interstitial, with DFT only where the potential put that near the lowest. Sites that replace different atoms are compared at the chemical potentials that the crystals Si and TiSi₂ set.", "warnings": ["Some of these results are doubtful; see the notes after them."], "dopant_density_in_1e14_per_cm2": 1.3, "segregation_energy_eV": {"from the interior of C49-TiSi₂": {"r2SCAN": -1.88, "HSE06": -1.81}}, "electron_barrier_shift_eV": {"r2SCAN": -0.13, "HSE06": -0.18}, "lowest_site_at_the_interface": {"relaxed_in": "r2SCAN", "place": "the first atomic layer of C49-TiSi₂", "sort": "in place of Ti", "height_over_the_boundary_A": 1.2, "neighbours": "8 Si at 2.45 to 3.24 Å and 3 Ti at 3.27 to 3.41 Å", "replaces_atom": 146}, "barriers_eV": {"r2SCAN": {"clean": {"for electrons": 0.68, "for holes": 0.1}, "doped": {"for electrons": 0.55, "for holes": 0.23}}, "HSE06": {"clean": {"for electrons": 0.89, "for holes": 0.26}, "doped": {"for electrons": 0.71, "for holes": 0.44}}}, "at_a_lower_density_in_r2SCAN": {"dopant_density_in_1e14_per_cm2": 0.65, "segregation_energy_eV": {"from the interior of C49-TiSi₂": -2.03}, "electron_barrier_shift_eV": -0.05, "neighbours_at_the_interface": "8 Si at 2.43 to 3.31 Å and 4 Ti at 3.25 to 3.48 Å"}, "over_all_sorts_of_site_in_r2SCAN": {"lowest_sort": {"at the interface": "in place of Si", "inside Si": "as an interstitial", "inside C49-TiSi₂": "in place of Si"}, "segregation_energy_eV": {"from the interior of Si": -1.94, "from the interior of C49-TiSi₂": -0.91}, "electron_barrier_shift_eV": -0.18}, "sites": [{"relaxed_in": "r2SCAN", "place": "the interior of Si", "sort": "as an interstitial", "height_over_the_boundary_A": -12.9, "neighbours": "10 Si at 2.42 to 2.82 Å", "counts_as_the_interface": false, "energy_eV": {"r2SCAN": 1.54}}, {"relaxed_in": "r2SCAN", "place": "the interior of Si", "sort": "as an interstitial", "height_over_the_boundary_A": -12.9, "neighbours": "7 Si at 2.41 to 2.67 Å", "counts_as_the_interface": false, "energy_eV": {"r2SCAN": 1.53}}, {"relaxed_in": "r2SCAN", "place": "the first atomic layer of Si", "sort": "in place of Si", "height_over_the_boundary_A": -0.5, "neighbours": "6 Si at 2.35 to 2.49 Å and 1 Ti at 3.34 Å", "replaces_atom": 114, "moved_off_that_site_A": 0.7, "counts_as_the_interface": true, "energy_eV": {"r2SCAN": -0.41, "HSE06": -0.32}, "electron_barrier_shift_eV": {"r2SCAN": -0.18, "HSE06": -0.19}}, {"relaxed_in": "r2SCAN", "place": "the first atomic layer of C49-TiSi₂", "sort": "in place of Ti", "height_over_the_boundary_A": 1.1, "neighbours": "9 Si at 2.45 to 2.90 Å", "replaces_atom": 145, "moved_off_that_site_A": 0.4, "counts_as_the_interface": true, "energy_eV": {"r2SCAN": 0.65}, "electron_barrier_shift_eV": {"r2SCAN": -0.1}}, {"relaxed_in": "r2SCAN", "place": "the first atomic layer of C49-TiSi₂", "sort": "in place of Ti", "height_over_the_boundary_A": 1.2, "neighbours": "8 Si at 2.45 to 3.24 Å and 3 Ti at 3.27 to 3.41 Å", "replaces_atom": 146, "counts_as_the_interface": true, "energy_eV": {"r2SCAN": 0.0, "HSE06": 0.0}, "electron_barrier_shift_eV": {"r2SCAN": -0.13, "HSE06": -0.18}}, {"relaxed_in": "r2SCAN", "place": "the first atomic layer of C49-TiSi₂", "sort": "in place of Ti", "height_over_the_boundary_A": 1.4, "neighbours": "8 Si at 2.37 to 2.97 Å and 2 Ti at 3.05 to 3.17 Å", "replaces_atom": 128, "moved_off_that_site_A": 0.4, "counts_as_the_interface": true, "energy_eV": {"r2SCAN": 0.04}, "electron_barrier_shift_eV": {"r2SCAN": 0.04}}, {"relaxed_in": "r2SCAN", "place": "the first atomic layer of C49-TiSi₂", "sort": "in place of Ti", "height_over_the_boundary_A": 1.7, "neighbours": "8 Si at 2.42 to 2.94 Å and 2 Ti at 3.32 to 3.44 Å", "replaces_atom": 127, "counts_as_the_interface": true, "energy_eV": {"r2SCAN": 0.02, "HSE06": -0.02}, "electron_barrier_shift_eV": {"r2SCAN": 0.0, "HSE06": 0.01}}, {"relaxed_in": "r2SCAN", "place": "the interior of C49-TiSi₂", "sort": "in place of Si", "height_over_the_boundary_A": 7.8, "neighbours": "4 Si at 2.47 to 2.53 Å and 4 Ti at 2.70 to 2.83 Å", "replaces_atom": 198, "counts_as_the_interface": false, "energy_eV": {"r2SCAN": 0.5}}, {"relaxed_in": "r2SCAN", "place": "the interior of C49-TiSi₂", "sort": "in place of Ti", "height_over_the_boundary_A": 8.2, "neighbours": "10 Si at 2.33 to 3.08 Å and 3 Ti at 3.12 to 3.36 Å", "replaces_atom": 163, "moved_off_that_site_A": 0.6, "counts_as_the_interface": false, "energy_eV": {"r2SCAN": 1.89}}, {"relaxed_in": "r2SCAN", "place": "the interior of C49-TiSi₂", "sort": "in place of Ti", "height_over_the_boundary_A": 9.9, "neighbours": "10 Si at 2.34 to 3.22 Å and 3 Ti at 3.16 to 3.35 Å", "replaces_atom": 200, "moved_off_that_site_A": 0.6, "counts_as_the_interface": false, "energy_eV": {"r2SCAN": 1.88, "HSE06": 1.81}}], "change_in_an_electrons_potential_energy": {"about": "In r²SCAN, with the dopant on that lowest site: the median over the other atoms in slices of 4 Å, against the deep atoms of Si.", "height_over_the_boundary_A": [-30, -26, -21, -17, -14, -10, -6, -2, 2, 7, 10, 13, 17], "eV": [0.0, 0.0, 0.0, 0.0, 0.0, 0.0, -0.01, 0.01, 0.01, 0.1, 0.13, 0.13, 0.14]}, "structures": {"about": "Cartesian positions in Å, both relaxed in r²SCAN. The doped one has the lowest site at the interface, and began from PET-MAD's relaxed structure. Atoms count from 1.", "cell": [[-7.6993, 0.0, 0.0], [1.9248, -10.0016, 0.0], [0.0, 0.0, 61.5552]], "boundary_z": 38.29, "held_atoms": [1, 2, 8, 9, 15, 16, 22, 23, 29, 30, 36, 37, 43, 44, 45, 46, 47, 48, 187, 188, 189, 190, 191, 192, 217, 218, 219, 220, 221, 222], "clean": ["Si -0.001 -6.665 7.995", "Si -5.775 -5.553 8.755", "Si -5.774 -5.554 11.109", "Si -3.849 -4.443 11.895", "Si -3.848 -4.443 14.252", "Si -1.923 -3.332 15.037", "Si -1.922 -3.332 17.394", "Si -1.926 -3.331 7.995", "Si -0.001 -2.219 8.755", "Si 0.000 -2.220 11.109", "Si -5.774 -1.109 11.895", "Si -5.773 -1.109 14.251", "Si -1.923 -10.000 15.037", "Si -1.922 -10.000 17.394", "Si -3.851 -6.665 7.995", "Si -1.926 -5.553 8.755", "Si -1.924 -5.554 11.109", "Si 0.000 -4.443 11.895", "Si 0.002 -4.443 14.251", "Si -5.773 -3.332 15.037", "Si -5.772 -3.332 17.393", "Si -5.775 -3.331 7.995", "Si -3.851 -2.219 8.755", "Si -3.849 -2.220 11.109", "Si -1.924 -1.109 11.896", "Si -1.923 -1.109 14.252", "Si 1.927 -10.000 15.038", "Si 1.928 -10.000 17.395", "Si 1.924 -9.998 7.995", "Si -3.851 -8.887 8.755", "Si -3.849 -8.888 11.109", "Si -1.924 -7.777 11.895", "Si -1.923 -7.777 14.251", "Si 0.002 -6.666 15.036", "Si 0.003 -6.666 17.393", "Si -1.926 -9.999 7.995", "Si -0.001 -8.887 8.755", "Si 0.000 -8.888 11.109", "Si -5.774 -7.777 11.895", "Si -5.773 -7.777 14.251", "Si -3.848 -6.666 15.037", "Si -3.846 -6.667 17.394", "H -0.001 -6.665 6.500", "H -1.926 -3.330 6.500", "H -3.851 -6.664 6.500", "H -5.775 -3.331 6.500", "H 1.924 -9.999 6.500", "H -1.926 -9.999 6.500", "Si 0.003 -2.222 18.180", "Si 0.004 -2.222 20.537", "Si -5.770 -1.111 21.324", "Si -5.769 -1.111 23.682", "Si -1.919 -10.001 24.466", "Si -1.918 -10.001 26.824", "Si 0.006 -8.893 27.618", "Si 0.006 -8.895 29.979", "Si -5.766 -7.783 30.764", "Si 0.003 -8.889 18.179", "Si 0.004 -8.889 20.536", "Si -5.770 -7.778 21.322", "Si -5.769 -7.778 23.679", "Si -3.845 -6.667 24.466", "Si -3.845 -6.666 26.824", "Si -1.918 -5.554 27.604", "Si -1.917 -5.554 29.959", "Si 0.003 -4.439 30.752", "Si -3.847 -2.221 18.179", "Si -3.846 -2.222 20.535", "Si -1.921 -1.110 21.320", "Si -1.921 -1.111 23.676", "Si 1.928 -10.001 24.462", "Si 0.002 0.000 26.818", "Si -3.848 -8.892 27.601", "Si -3.850 -8.894 29.955", "Si -1.931 -7.778 30.735", "Si -3.846 -8.889 18.181", "Si -3.845 -8.889 20.538", "Si -1.920 -7.778 21.325", "Si -1.919 -7.777 23.683", "Si 0.008 -6.668 24.471", "Si 0.010 -6.669 26.831", "Si -5.766 -5.555 27.622", "Si -5.763 -5.555 29.986", "Si -3.830 -4.438 30.761", "Si -5.772 -5.556 18.177", "Si -5.770 -5.556 20.534", "Si -3.846 -4.445 21.318", "Si -3.845 -4.446 23.674", "Si -1.920 -3.335 24.456", "Si -1.918 -3.336 26.809", "Si 0.006 -2.226 27.592", "Si 0.007 -2.228 29.944", "Si -5.767 -1.122 30.720", "Si -1.921 -5.556 18.179", "Si -1.920 -5.556 20.536", "Si 0.005 -4.446 21.322", "Si 0.007 -4.447 23.679", "Si -5.767 -3.336 24.465", "Si -5.764 -3.336 26.822", "Si -3.837 -2.224 27.603", "Si -3.831 -2.224 29.959", "Si -1.905 -1.123 30.758", "Si -5.770 -7.788 33.127", "Si -3.854 -6.652 33.906", "Si -3.903 -6.689 36.279", "Si -1.950 -5.575 37.093", "Si 0.007 -4.444 33.115", "Si -5.755 -3.335 33.877", "Si -5.786 -3.346 36.238", "Si -3.890 -2.171 37.053", "Si -1.944 -7.780 33.085", "Si -0.020 -6.675 33.853", "Si -0.060 -6.722 36.193", "Si -5.875 -5.585 37.029", "Si -3.820 -4.435 33.125", "Si -1.897 -3.330 33.957", "Si -1.914 -3.309 36.369", "Si 0.056 -2.227 37.164", "Si -5.761 -1.123 33.068", "Si -3.840 -0.012 33.831", "Si -1.936 -9.962 36.165", "Si 0.005 -8.922 37.032", "Si -1.889 -1.117 33.121", "Si -7.656 -0.017 33.910", "Si -5.737 -10.000 36.276", "Si -3.818 -8.893 37.139", "Ti -4.142 -3.458 39.735", "Ti -1.058 -4.261 39.444", "Si -1.122 -6.907 39.541", "Si -4.159 -0.917 39.177", "Si -7.187 -0.156 39.555", "Si -5.681 -7.701 39.475", "Ti -3.443 -0.877 41.830", "Ti -0.305 -1.618 41.628", "Si -0.267 -4.184 41.858", "Si -1.468 -8.237 41.564", "Si -4.550 -7.464 41.687", "Si -5.000 -4.961 41.648", "Ti -0.816 -8.171 44.042", "Ti -5.354 -8.921 43.821", "Si -7.282 -1.511 44.077", "Si -0.793 -5.581 43.731", "Si -3.837 -4.792 43.884", "Si -4.284 -2.286 43.886", "Ti -3.200 -8.528 39.697", "Ti -0.054 -9.269 39.560", "Si -1.963 -1.842 39.566", "Si -3.261 -5.883 39.238", "Si -6.224 -5.092 39.356", "Si -6.692 -2.617 39.425", "Ti -2.472 -5.838 41.818", "Ti 0.650 -6.588 41.524", "Si 0.732 -9.174 41.886", "Si -2.423 -3.238 41.534", "Si -5.503 -2.484 41.699", "Si -4.032 -9.973 41.696", "Ti -1.771 -3.172 44.031", "Ti -6.324 -3.931 43.807", "Si -6.328 -6.514 44.047", "Si -1.753 -0.569 43.748", "Si -2.860 -9.793 43.906", "Si -3.324 -7.278 43.886", "Ti -0.106 -5.492 46.222", "Ti -4.654 -6.237 45.981", "Si -4.651 -8.826 46.272", "Si -0.095 -2.902 45.944", "Si -3.111 -2.116 46.107", "Si -1.643 -9.608 46.103", "Ti -7.094 -2.808 48.412", "Ti -3.942 -3.558 48.177", "Si -3.953 -6.146 48.459", "Si -7.087 -0.218 48.140", "Si -0.476 -9.437 48.313", "Si -0.933 -6.926 48.299", "Ti -6.388 -0.124 50.606", "Ti -3.233 -0.875 50.372", "Si -3.256 -3.481 50.661", "Si -4.458 -7.541 50.327", "Si 0.238 -6.755 50.512", "Si -0.220 -4.249 50.505", "Ti -3.743 -7.435 52.744", "Ti -0.620 -8.188 52.558", "Si -2.566 -0.768 52.875", "Si -3.807 -4.862 52.582", "Si -6.751 -4.078 52.733", "Si -7.208 -1.564 52.727", "Ti -3.010 -4.772 55.021", "Ti 0.145 -5.531 54.774", "Si 0.137 -8.117 55.055", "Si -3.002 -2.185 54.740", "Si -6.012 -1.404 54.901", "Si -4.552 -8.899 54.894", "Ti -1.063 -0.485 46.234", "Ti -5.611 -1.239 45.992", "Si -5.621 -3.829 46.265", "Si 0.877 -7.897 45.940", "Si -2.152 -7.116 46.106", "Si -2.609 -4.609 46.092", "Ti -6.131 -7.806 48.413", "Ti -2.978 -8.558 48.180", "Si -4.915 -1.146 48.461", "Si -6.128 -5.220 48.137", "Si -1.442 -4.439 48.309", "Si -1.895 -1.930 48.301", "Ti -5.425 -5.124 50.606", "Ti -2.271 -5.876 50.370", "Si -2.294 -8.483 50.660", "Si -5.421 -2.540 50.328", "Si -0.726 -1.754 50.511", "Si 0.745 -9.249 50.508", "Ti -4.705 -2.434 52.746", "Ti -1.583 -3.188 52.560", "Si -1.603 -5.770 52.873", "Si -2.844 -9.862 52.582", "Si -5.788 -9.079 52.732", "Si -6.245 -6.565 52.726", "Ti -2.047 -9.773 55.021", "Ti -0.817 -0.530 54.774", "Si -0.825 -3.116 55.055", "Si -2.040 -7.186 54.740", "Si -5.050 -6.405 54.901", "Si -5.515 -3.898 54.894"], "doped": ["Si -0.001 -6.665 8.000", "Si -5.775 -5.553 8.760", "Si -5.774 -5.556 11.114", "Si -3.849 -4.445 11.901", "Si -3.848 -4.447 14.257", "Si -1.923 -3.336 15.043", "Si -1.921 -3.338 17.400", "Si -1.926 -3.331 8.000", "Si -0.001 -2.219 8.760", "Si 0.001 -2.222 11.114", "Si -5.774 -1.111 11.901", "Si -5.773 -1.113 14.257", "Si -1.923 -10.004 15.043", "Si -1.922 -10.006 17.400", "Si -3.851 -6.665 8.000", "Si -1.926 -5.553 8.759", "Si -1.924 -5.556 11.114", "Si 0.001 -4.445 11.900", "Si 0.002 -4.447 14.257", "Si -5.773 -3.336 15.043", "Si -5.771 -3.338 17.400", "Si -5.775 -3.331 8.000", "Si -3.851 -2.219 8.760", "Si -3.849 -2.222 11.114", "Si -1.924 -1.111 11.901", "Si -1.923 -1.113 14.257", "Si 1.927 -10.004 15.043", "Si 1.928 -10.006 17.401", "Si 1.924 -9.998 8.000", "Si -3.851 -8.887 8.759", "Si -3.849 -8.890 11.114", "Si -1.924 -7.779 11.900", "Si -1.923 -7.781 14.257", "Si 0.002 -6.670 15.042", "Si 0.003 -6.672 17.399", "Si -1.926 -9.999 8.000", "Si -0.001 -8.887 8.760", "Si 0.001 -8.890 11.114", "Si -5.774 -7.779 11.901", "Si -5.772 -7.781 14.257", "Si -3.847 -6.670 15.043", "Si -3.846 -6.672 17.400", "H -0.001 -6.665 6.505", "H -1.926 -3.330 6.505", "H -3.851 -6.664 6.505", "H -5.775 -3.331 6.505", "H 1.924 -9.999 6.505", "H -1.926 -9.999 6.505", "Si 0.004 -2.228 18.186", "Si 0.005 -2.230 20.544", "Si -5.770 -1.119 21.330", "Si -5.769 -1.121 23.688", "Si -1.919 -10.010 24.473", "Si -1.919 -10.011 26.830", "Si 0.006 -8.903 27.622", "Si 0.006 -8.906 29.983", "Si -5.769 -7.795 30.772", "Si 0.003 -8.895 18.185", "Si 0.004 -8.897 20.543", "Si -5.770 -7.787 21.328", "Si -5.769 -7.789 23.685", "Si -3.846 -6.677 24.471", "Si -3.846 -6.678 26.829", "Si -1.919 -5.567 27.607", "Si -1.919 -5.570 29.961", "Si -0.001 -4.462 30.762", "Si -3.847 -2.228 18.185", "Si -3.846 -2.229 20.542", "Si -1.921 -1.119 21.327", "Si -1.920 -1.120 23.684", "Si 1.929 -10.012 24.471", "Si 0.003 -0.013 26.828", "Si -3.848 -8.902 27.609", "Si -3.851 -8.905 29.964", "Si -1.930 -7.791 30.745", "Si -3.846 -8.896 18.187", "Si -3.845 -8.897 20.544", "Si -1.920 -7.786 21.330", "Si -1.919 -7.787 23.688", "Si 0.008 -6.678 24.475", "Si 0.010 -6.680 26.834", "Si -5.767 -5.568 27.627", "Si -5.765 -5.569 29.990", "Si -3.832 -4.450 30.757", "Si -5.771 -5.562 18.185", "Si -5.770 -5.564 20.542", "Si -3.845 -4.453 21.327", "Si -3.843 -4.455 23.683", "Si -1.919 -3.344 24.467", "Si -1.917 -3.345 26.823", "Si 0.010 -2.239 27.608", "Si 0.013 -2.243 29.963", "Si -5.765 -1.126 30.744", "Si -1.921 -5.562 18.186", "Si -1.920 -5.563 20.543", "Si 0.005 -4.453 21.329", "Si 0.007 -4.455 23.687", "Si -5.766 -3.345 24.473", "Si -5.763 -3.347 26.830", "Si -3.838 -2.232 27.613", "Si -3.832 -2.231 29.970", "Si -1.900 -1.133 30.762", "Si -5.771 -7.799 33.136", "Si -3.855 -6.657 33.902", "Si -3.906 -6.683 36.266", "Si -1.968 -5.568 37.097", "Si 0.000 -4.472 33.124", "Si -5.764 -3.351 33.860", "Si -5.796 -3.362 36.205", "Si -3.916 -2.198 37.056", "Si -1.942 -7.794 33.096", "Si -0.022 -6.704 33.888", "Si -0.074 -6.740 36.243", "Si -5.883 -5.587 37.029", "Si -3.822 -4.445 33.115", "Si -1.902 -3.344 33.952", "Si -1.932 -3.315 36.352", "Si 0.045 -2.251 37.139", "Si -5.753 -1.124 33.097", "Si -3.813 -0.022 33.854", "Si -1.920 -9.985 36.194", "Si 0.025 -8.962 37.080", "Si -1.878 -1.130 33.122", "Si -7.657 -0.021 33.934", "Si -5.704 -10.004 36.305", "Si -3.769 -8.875 37.135", "Ti -4.159 -3.437 39.720", "Ti -1.059 -4.239 39.449", "Si -1.165 -6.875 39.586", "Si -4.465 -0.989 39.212", "Si -7.139 -0.134 39.595", "Si -5.604 -7.574 39.489", "Ti -3.454 -0.815 41.807", "Ti -0.324 -1.600 41.618", "Si -0.277 -4.170 41.857", "Si -1.525 -8.231 41.563", "Si -4.554 -7.457 41.721", "Si -5.012 -4.938 41.668", "Ti -0.812 -8.148 44.033", "Ti -5.364 -8.908 43.828", "Si -7.301 -1.496 44.074", "Si -0.793 -5.563 43.729", "Si -3.838 -4.778 43.894", "Si -4.290 -2.278 43.894", "Ti -3.237 -8.550 39.710", "Pd 0.114 -9.164 39.516", "Si -2.066 -1.832 39.652", "Si -3.287 -5.856 39.238", "Si -6.211 -5.081 39.353", "Si -6.732 -2.551 39.410", "Ti -2.488 -5.813 41.836", "Ti 0.661 -6.555 41.519", "Si 0.678 -9.156 41.911", "Si -2.453 -3.239 41.549", "Si -5.514 -2.457 41.714", "Si -4.067 -9.945 41.743", "Ti -1.779 -3.155 44.035", "Ti -6.326 -3.910 43.811", "Si -6.323 -6.495 44.045", "Si -1.785 -0.568 43.749", "Si -2.852 -9.777 43.923", "Si -3.323 -7.266 43.899", "Ti -0.106 -5.475 46.226", "Ti -4.654 -6.226 45.983", "Si -4.656 -8.814 46.275", "Si -0.098 -2.888 45.947", "Si -3.112 -2.103 46.108", "Si -1.639 -9.595 46.107", "Ti -7.093 -2.799 48.413", "Ti -3.942 -3.550 48.178", "Si -3.951 -6.139 48.458", "Si -7.089 -0.209 48.139", "Si -0.473 -9.430 48.313", "Si -0.933 -6.916 48.301", "Ti -6.388 -0.116 50.605", "Ti -3.232 -0.870 50.372", "Si -3.257 -3.476 50.661", "Si -4.457 -7.533 50.325", "Si 0.238 -6.749 50.512", "Si -0.220 -4.241 50.506", "Ti -3.742 -7.431 52.745", "Ti -0.620 -8.184 52.556", "Si -2.567 -0.765 52.876", "Si -3.808 -4.858 52.583", "Si -6.751 -4.077 52.733", "Si -7.207 -1.559 52.727", "Ti -3.010 -4.772 55.021", "Ti 0.145 -5.531 54.774", "Si 0.137 -8.117 55.055", "Si -3.002 -2.185 54.740", "Si -6.012 -1.404 54.901", "Si -4.552 -8.899 54.894", "Ti -1.069 -0.476 46.232", "Ti -5.614 -1.224 45.979", "Si -5.622 -3.814 46.267", "Si 0.872 -7.881 45.939", "Si -2.144 -7.100 46.111", "Si -2.609 -4.596 46.094", "Ti -6.130 -7.796 48.412", "Ti -2.975 -8.549 48.179", "Si -4.917 -1.136 48.460", "Si -6.123 -5.210 48.137", "Si -1.441 -4.430 48.311", "Si -1.893 -1.920 48.301", "Ti -5.425 -5.119 50.604", "Ti -2.270 -5.870 50.372", "Si -2.294 -8.478 50.660", "Si -5.421 -2.532 50.327", "Si -0.725 -1.749 50.512", "Si 0.745 -9.242 50.508", "Ti -4.705 -2.431 52.745", "Ti -1.584 -3.185 52.557", "Si -1.604 -5.767 52.875", "Si -2.845 -9.859 52.581", "Si -5.788 -9.076 52.732", "Si -6.243 -6.560 52.725", "Ti -2.047 -9.773 55.021", "Ti -0.817 -0.530 54.774", "Si -0.825 -3.116 55.055", "Si -2.040 -7.186 54.740", "Si -5.050 -6.405 54.901", "Si -5.515 -3.898 54.894"]}, "notes_on_the_results": {"warnings": ["At the interface r²SCAN puts Pd 0.41 eV lower in place of Si, so the main values aren't those of its lowest site.", "In r²SCAN a site in the first atomic layer of C49-TiSi₂ is only 0.02 eV over the interface's lowest and gives a shift of +0.00 eV, so the shift hangs on which is taken.", "In r²SCAN a site in the first atomic layer of C49-TiSi₂ is only 0.04 eV over the interface's lowest and gives a shift of +0.04 eV, so the shift hangs on which is taken.", "Inside C49-TiSi₂, r²SCAN puts Pd 1.39 eV lower in place of Si, so the main value from there isn't counted from its lowest site."]}, "run_times": ["r²SCAN relaxation in our DFT code, 25 runs (222 to 223 atoms): 172 to 574 s each on 16 vCPUs (AMD EPYC).", "search of the dopant's sites with the learned potential PET-MAD (222 atoms): 1,367 s on 16 vCPUs (AMD EPYC).", "r²SCAN single point in our DFT code, 25 runs (2 to 223 atoms): 3 to 855 s each on 16 vCPUs (AMD EPYC, Intel Xeon).", "HSE06 single point in our DFT code, 5 runs (222 atoms): 451 to 685 s each on 60 vCPUs (AMD EPYC, Intel Xeon).", "HSE06 single point in our DFT code, 5 runs (222 atoms): 317 to 368 s each on 32 vCPUs (AMD EPYC).", "HSE06 single point in our DFT code (2 atoms): 7 s on 16 vCPUs (AMD EPYC).", "HSE06 single point in our DFT code (6 atoms): 57 s on 16 vCPUs (AMD EPYC).", "r²SCAN relaxation in our DFT code, 3 runs (444 atoms): 441 to 566 s each on 32 vCPUs (AMD EPYC).", "r²SCAN single point in our DFT code, 3 runs (444 atoms): 325 to 811 s each on 32 vCPUs (AMD EPYC).", "r²SCAN band edges of a bulk crystal in our DFT code, 2 runs (2 atoms): 5 s each on 16 vCPUs (AMD EPYC).", "HSE06 band edges of a bulk crystal in our DFT code (2 atoms): 7 s on 16 vCPUs (AMD EPYC)."]}